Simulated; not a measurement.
{"formula": "Ge2Te3", "space_group": "P-31m", "property": "surface energy and work function", "of": {"face": "(0 0 0 1)", "termination": "3 Te, with Ge at 0.69 Å beneath it as cut"}, "method": {"name": "r²SCAN+rVV10 on a slab", "program": "dft", "known_error": "In our r²SCAN tests, work functions were 0.2 eV too low on average and up to 0.7 (37 faces of 16 crystals), and five elements' mean surface energies within 21% of measurement; compounds' are untested."}, "notes": ["The surface stress is rough: in our test on one face of a metal, it went from 0.8 to 1.9 N/m with the mesh and the thickness.", "Layers, chains or molecules can stay where the learned potential left them, with forces under the limit, so the outer atoms' moves are unsure.", "The cut breaks no bond between nearest neighbours.", "The slab is bare and stoichiometric. A learned potential (PET-OMat) chose its cut and starting positions, from which r²SCAN+rVV10 relaxed it. A reconstruction may have been missed, and no other thickness was tried.", "The values leave out spin–orbit coupling."], "values": {"surface_energy_J_per_m2": 0.18, "cleavage_energy_meV_per_A2": 22.0, "work_function_eV": 5.07, "tensile_surface_stress_averaged_over_directions_N_per_m": 0.1, "outer_atoms_move_out_from_slab_middle_A": {"Te": -0.01}}, "structure": {"cell": {"a": 6.936, "c": 7.08}, "sites": [["Ge", "2c", "1/3", "2/3", 0], ["Ge", "2e", 0, 0, 0.1705], ["Te", "6k", 0.358, 0, 0.2683]], "relaxed_in": "r²SCAN+rVV10", "starting_structure": "a calculated one from the Alexandria database", "slab": {"atoms": 20, "thickness_A": 14.2, "surface_cell": {"a": 6.94, "b": 6.94, "gamma": 120.0}}}, "ground_state": {"method": "r²SCAN+rVV10", "program": "dft", "energy_above_hull_meV_per_atom": 19, "magnetic_order": "none"}, "run_times": {"this_property": ["The learned potential PET-OMat, first guess at the structure, which DFT may not use (10 atoms): 8 s on 4 vCPUs (AMD EPYC).", "The learned potential PET-OMat, screening and relaxations of candidate slabs, 3 runs (at most 112 atoms): from 98 s (1 face) to 7.5 min (13 faces) on 16 vCPUs (AMD EPYC), summing to 11 min.", "r²SCAN+rVV10 relaxation in a fixed cell, 5 runs (cell with vacuum): from 18 s (20 atoms, 36 k-points, 6 steps) to 1.8 min (30 atoms, 36 k-points, 11 steps) on 16 vCPUs (AMD EPYC), summing to 5.4 min.", "r²SCAN+rVV10 single point, 8 runs: from 10 s (20 atoms, 64 k-points, cell with vacuum) to 62 s (30 atoms, 64 k-points, cell with vacuum) on 16 vCPUs (AMD EPYC), summing to 5.0 min.", "Together these used 5.7 vCPU-hours.", "These runs were for 5 cuts of its faces together."]}}